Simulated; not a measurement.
{"formula": "SrB4O7", "space_group": "Pmn2_1", "property": "relaxed structure and ground state", "method": {"name": "BLYP", "program": "dft", "in_general": "The crystal is relaxed with density functional theory in a plane-wave PAW code, using BLYP, a GGA functional, with spin. DFT starts from a learned potential's guess (PET-MAD or PET-OMat) where that lies near the starting structure, and from the starting structure too where the guess goes far. A few collinear magnetic orders are tried wherever a moment survives, and the relaxation keeps the starting symmetry unless such an order lowers it. All this is at 0 K, for perfectly ordered crystals, without zero-point energy, spin–orbit coupling, a Hubbard U or long-range dispersion forces."}, "values": {"volume_Å3_per_atom": 8.85, "density_g_per_cm3": 3.8, "formation_energy_eV_per_atom": -2.667, "band_gap_eV": 7.1, "least_direct_gap_eV": 7.45, "magnetic_order": "none"}, "structure": {"cell": {"a": 10.922, "b": 4.506, "c": 4.317}, "sites": [["Sr", "2a", 0, 0.21, 0], ["B", "4b", 0.1217, 0.6738, 0.4829], ["B", "4b", 0.2488, 0.8221, 1.0114], ["O", "2a", 0, 0.7642, 0.588], ["O", "4b", 0.1363, 0.7315, 0.1514], ["O", "4b", 0.1433, 0.3593, 0.5515], ["O", "4b", 0.2198, 0.8715, 0.6556]], "relaxed_in": "BLYP", "starting_structure": "a measured one from the Crystallography Open Database", "before_relaxation": {"space_group": "Pmn2_1", "cell": {"a": 10.724, "b": 4.447, "c": 4.239}, "sites": [["Sr", "2a", 0, 0.212, 0], ["B", "4b", 0.122, 0.674, 0.469], ["B", "4b", 0.249, 0.821, 0.995], ["O", "2a", 0, 0.774, 0.576], ["O", "4b", 0.135, 0.726, 0.132], ["O", "4b", 0.141, 0.357, 0.541], ["O", "4b", 0.223, 0.868, 0.636]]}}, "measured": ["Measured at an unlisted temperature: a = 10.724 Å, b = 4.447 Å and c = 4.239 Å (Gaodeng Xuexiao Huaxue Xuebao 22, 154, 2001; COD 1532016). The relaxed volume is 5.1% larger. In the measured cell, the relaxed fractional coordinates put every atom within 0.07 Å of its measured place."], "notes_on_the_results": {"notes": ["Relaxed SrB₄O₇: space group Pmn2_1, 24 atoms in the primitive cell, 8.85 Å³ per atom, 3.80 g/cm³", "Neighbours: Sr has 15 O at 2.58 to 3.24 Å [1 more O at 3.56 Å]. B1 and B2 have 4 O at 1.43 to 1.58 Å. O1 has 2 B at 1.46 Å (131° apart) and 1 Sr at 2.68 Å. O2 has 2 B at 1.43 and 1.46 Å (124° apart) and 2 Sr at 2.70 and 2.86 Å. O3 has 2 B at 1.45 and 1.47 Å (131° apart) and 2 Sr at 2.58 and 2.93 Å. O4 has 3 B (1 at 1.55 and 2 at 1.58 Å) and 2 Sr at 3.15 and 3.21 Å. The shortest Sr–B distance is 3.23 Å.", "Formation energy: −2.667 eV per atom, from fcc Sr (space group Fm-3m), α-rhombohedral B (space group R-3m) and O₂ molecules.", "Magnetism: no moments survive from a start with parallel spins.", "Band gap (BLYP): 7.10 eV, indirect, from a point near k = (0, 0.5, 0.43) to Γ. The least direct gap is 7.45 eV, at Γ. Here k is in the reciprocal axes of the conventional cell."]}, "run_times": {"this_calculation": ["BLYP single point, 2 runs (24 atoms): 15 s (60 k-points, spin-polarised) and 17 s (192 k-points) on 4 vCPUs (AMD EPYC).", "BLYP relaxation (24 atoms, 60 k-points, 7 steps): 17 s on 4 vCPUs (AMD EPYC).", "BLYP single point with band energies (24 atoms, 48 k-points, bands at 87 k-points): 10 s on 16 vCPUs (AMD EPYC).", "BLYP single point with band energies (24 atoms, 48 k-points, bands at 16 k-points): 14 s on 4 vCPUs (AMD EPYC).", "Together these used 6.9 vCPU-minutes."]}}